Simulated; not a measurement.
{"formula": "Sc12HfAl3", "space_group": "P4/mmm", "property": "magnetic ground state among collinear orders", "method": {"name": "r²SCAN", "program": "dft", "known_error": "On metals with no moment on V to Ni or in an f shell in our tests, it told rightly whether a magnet has a net moment or is an antiferromagnet in 4 of 7, gave moments to 7 of 18 that have no magnetic order, and made weak magnets' moments several times too large. Its competing phases and elements may have used any of our builds. Put on one zero, their energies agreed within 0.13 meV per atom in nine of ten, but about one magnetic run in fifty ended in another state."}, "notes": ["The moments are spins alone, and a site's is that within a sphere whose radius is about 0.4 of its atom's shortest bond.", "A label such as Sc1 counts that element's sites, in the structure's order.", "The values with spin–orbit coupling rest on a further run, with no atom moved and the spins started along c. All the others leave it out.", "r²SCAN can give a metal moments that are too large, or that the real one lacks, and can choose the wrong order."], "caution": "Some of these results are doubtful; see the notes after them.", "values": {"magnetic_order": "ferrimagnetic", "kind_of_order_is_decided_in_this_method": true, "net_moment_μB_per_formula_unit": 2.93, "magnetisation_T": 0.095, "site_moments_μB": {"Sc1": -0.1, "Sc2": -0.53, "Sc3": 0.53, "Sc4": 0.18, "Sc5": 0.17, "Hf": 0.2, "Al2": -0.04}, "spin_polarisation_at_fermi_level_percent": -14, "with_spin_orbit": {"sizes_of_spin_moments_μB": {"Sc": {"from": 0.08, "to": 0.54}, "Hf": 0.2}, "net_spin_moment_μB_per_formula_unit": 2.74}, "without_it_on_the_same_k_points": {"sizes_of_spin_moments_μB": {"Sc": {"from": 0.09, "to": 0.54}, "Hf": 0.23}, "net_spin_moment_μB_per_formula_unit": 2.87}, "list_of_orders": [{"order": "the ground state's order (spins opposed in all of the Sc2–Sc5 pairs at 3.15 Å, all of the Sc2–Sc3 pairs at 4.39 Å, none of the Hf–Sc3 pairs at 5.59 Å and all of the Sc2–Sc4 pairs at 7.04 Å)", "energy_meV_per_magnetic_atom": -10.3}, {"order": "parallel spins (0.1 μB on Hf)", "energy_meV_per_magnetic_atom": -1.8}, {"order": "spins opposed in none of the Sc2–Sc5 pairs at 3.15 Å, none of the Sc2–Sc3 pairs at 4.39 Å and all of the Hf–Sc3 pairs at 5.59 Å (0.4 μB on only 7/11 of the Sc)", "energy_meV_per_magnetic_atom": 0}]}, "structure": {"cell": {"a": 4.473, "c": 17.949}, "sites": [["Sc", "1a", 0, 0, 0], ["Sc", "1b", 0, 0, 0.5], ["Sc", "2g", 0, 0, 0.2571], ["Sc", "4i", 0, 0.5, 0.1293], ["Sc", "4i", 0, 0.5, 0.3758], ["Hf", "1c", 0.5, 0.5, 0], ["Al", "1d", 0.5, 0.5, 0.5], ["Al", "2h", 0.5, 0.5, 0.2547]], "relaxed_in": "r²SCAN", "starting_structure": "a calculated one from the Alexandria database"}, "ground_state": {"method": "r²SCAN", "program": "dft", "energy_above_hull_meV_per_atom": 59}, "notes_on_the_results": {"notes": ["By their coarse meshes of k-points, the list's energies can be several meV off.", "The polarisation is averaged over about 0.1 eV, and is negative since it favours the minority spin.", "Spins are opposed in all of the Sc2–Sc3 pairs at 4.36 Å and in none of the Sc2–Sc2 pairs at 4.47 Å.", "This is the lowest state found from 52 collinear starts. The list's distances and energies, per magnetic atom, are from rougher runs with fewer k-points, on the structure relaxed from parallel spins. With the two compared states relaxed and with the full k-points, this state lies 10.3 meV per magnetic atom below parallel spins. The list leaves out further states, from +2.5 up. The atoms that count as magnetic here are 1/4 of the Sc."]}}